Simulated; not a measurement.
{"formula": "La2CoRuO8", "space_group": "P-1", "property": "band gap", "method": {"name": "HSE06, without phonons or spin–orbit coupling", "program": "dft", "known_error": "In our tests on 44 magnetic insulators of 3d metals, HSE06 missed the measured gap, mostly an edge of absorption, by 0.7 eV on average, and was usually too wide."}, "notes": ["Whether the gap is direct is judged in the zone of the magnetic cell, which is twice as large as the crystal's primitive cell and folds its bands.", "An atomic sphere holds only a third to three quarters of a 4d or 5d ion's spin.", "The remaining notes are on the crystal's structure and ground state.", "r²SCAN+U can choose the wrong magnetic order, or give one to a crystal that really has none."], "caution": "Some of these results are doubtful; see the notes after them.", "structure": {"cell": {"a": 4.29, "b": 5.206, "c": 6.939, "alpha": 85.26, "beta": 87.86, "gamma": 84.57}, "sites": [["La", "2i", 0.2981, 0.4891, 0.7541], ["Co", "1a", 0, 0, 0], ["Ru", "1b", 0, 0, 0.5], ["O", "2i", 0.1971, 0.0078, 0.7566], ["O", "2i", 0.2062, 0.6817, 0.059], ["O", "2i", 0.1961, 0.2897, 0.3891], ["O", "2i", 0.3158, 0.7794, 0.4297]], "relaxed_in": "r²SCAN+U (U = 2.3 eV on Co)", "starting_structure": "a calculated one from the Alexandria database"}, "values": {"band_gap_eV": 1.15, "gap_type": "indirect, but nearly direct", "least_direct_gap_eV": 1.17, "sizes_of_the_largest_moments_within_atomic_spheres_μB": {"Co": 1.74, "Ru": 0.43, "O": 0.22}}, "ground_state": {"method": "r²SCAN+U", "program": "dft", "energy_above_hull_meV_per_atom": 141, "band_gap_eV": 0.36, "magnetic_order": "antiferromagnetic"}, "notes_on_the_results": {"notes": ["HSE06 can hold up moments and open a false gap in a compound of a 4d or 5d metal that is really a metal, as many ruthenates and molybdates are.", "The remaining notes are on the crystal's structure and ground state.", "The ground state leaves out spin–orbit coupling, which is strong on Ru, and can change or remove the moments, and with them the order and any gap."]}, "run_times": {"this_property": ["HSE06 single point with band energies (24 atoms, 24 k-points, bands at 7 k-points, spin-polarised): 90 s on 16 vCPUs (AMD EPYC)."]}}